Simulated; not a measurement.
{"formula": "La2Zn2Sn", "space_group": "P4/mbm", "property": "optical response and colour of a metal", "method": {"name": "r²SCAN", "program": "dft", "known_error": "In our tests on 21 metals, its reflectance near 633 nm missed the measured one by 4 percentage points in the median, but by 19 to 28 in copper, TiN and AuAl₂, and in an earlier test by 38 in VN."}, "notes": ["The spectrum is that of independent particles, without local fields or spin–orbit coupling. The free electrons' damping isn't calculated, but taken as 0.1 eV. The transitions between bands are smeared by 0.1 eV, and their lifetimes, which would smooth peaks and dips, are left out.", "A reflectance is a flat surface's at normal incidence, and the colour is that of its mirror reflection in daylight. They and ε are means over polarisations. The film is free-standing and has that mean ε, and the sunlight is AM1.5G. The sphere is far smaller than the wavelength, and a value for a range is a mean over photon energy.", "r²SCAN misplaces the f levels of La, so the transitions from or to them are unreliable.", "The lowest plasmon is taken as the first energy at which ε₁ rises through zero with an ε₂ under 2, or under 5 if that zero is sharp. The strongest peak of energy loss can lie far higher. Over 8 eV ε₁ often grazes zero, so the plasmon can be many eV wide, and another zero could have counted. Its energy hasn't been tested against measurement."], "structure": {"cell": {"a": 7.333, "c": 4.773}, "sites": [["La", "4g", 0.1748, 0.6748, 0], ["Zn", "4h", 0.3789, 0.8789, 0.5], ["Sn", "2b", 0, 0, 0.5]], "relaxed_in": "r²SCAN", "starting_structure": "a calculated one from the Alexandria database"}, "values": {"unscreened_plasma_energy_of_free_electrons_eV": 3.21, "least_unscreened_plasma_energy_over_polarisations_eV": 3.07, "polarisation_of_plasmon_and_onset": "none, as they are those of the mean ε", "lowest_plasmon_eV": 12.39, "interband_onset_eV": null, "reflectance_percent": {"450 nm": 54, "550 nm": 62, "633 nm": 62, "650 nm": 61}, "permittivity_at_633_nm": {"ε1": -5.2, "ε2": 27}, "interband_ε2": {"0.5 eV": 66, "0.75 eV": 39, "1 eV": 33, "1.25 eV": 29, "1.5 eV": 31, "2 eV": 26, "3 eV": 11, "5 eV": 6.4}, "plasmonic_quality_−ε1/ε2_at_633_nm": 0.19, "colour_CIELAB": {"L*": 82, "a*": -1, "b*": 6, "C*": 7}, "sunlight_absorbed_by_an_opaque_piece_percent": 40, "daylight_through_a_10_nm_film_percent": 21, "width_of_hyperbolic_range_eV": 0.0, "absorption_of_a_small_sphere_in_water_um2_per_um3": {"400 to 700 nm": 16, "700 to 1350 nm": 4.5}, "mean_interband_ε2_from_800_to_2500_nm": 37}, "ground_state": {"method": "r²SCAN", "program": "dft", "energy_above_hull_meV_per_atom": 77, "magnetic_order": "none"}, "notes_on_the_results": {"notes": ["The free electrons' plasma energy is 3.21 eV (3.3 across c and 3.1 along c). The mean ε₁ first rises through zero at 0.85 eV, but with an ε₂ of 35 that is too damped to count as a plasmon. The lowest zero that is sharp, or has little loss, is the plasmon at 12.39 eV.", "The mean ε₂ of the transitions between bands is already over 1 at 0.3 eV, the lowest energy that is looked at, so no onset is given. A clear window, in which it stays under 1 just above the plasmon, is looked for only where the plasmon lies under 5 eV.", "At 633 nm, depending on the polarisation, it reflects 64% across c and 56% along c, a contrast of 8 points.", "The absorption of a small sphere of it in water has no strong, clear peak between 0.5 and 5 eV, but rises to 83 μm² per μm³ by 5 eV. The sphere's plasmon needs ε₁ near −3.5 and a small ε₂.", "From 3.67 eV to 4.37 eV, ε₁ is negative for one polarisation and positive for another, and that is the widest of several such stretches. But to count as hyperbolic it has to be larger in size than ε₂ in both, and no such range is 0.05 eV wide. Within that stretch it comes nearest at 4.04 eV, where ε is −3.0 + 9.5i across c and 1.1 + 8.5i along c."]}, "run_times": {"this_property": ["r²SCAN single point with independent-particle optics (10 atoms, 216 k-points, 181 bands, k·p interpolation between the k-points): 2.9 min on 4 vCPUs (Intel Xeon)."]}}